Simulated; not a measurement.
{"formula": "BeAl6O10", "space_group": "P2_1/c", "property": "relaxed structure and ground state", "method": {"name": "PBEsol", "program": "VASP 6.6.1", "in_general": "The crystal is relaxed with density functional theory in VASP, a plane-wave PAW code, using PBEsol, a GGA functional, with spin. DFT starts from a learned potential's guess (PET-MAD or PET-OMat) where that lies near the starting structure, and from the starting structure too where the guess goes far. A few collinear magnetic orders are tried wherever a moment survives, and the relaxation keeps the starting symmetry unless such an order lowers it. All this is at 0 K, for perfectly ordered crystals, without zero-point energy, spin–orbit coupling, a Hubbard U or long-range dispersion forces. VASP gives the energies, forces and stresses, and our own optimiser moves the atoms and the cell, with the stress corrected for the finite cutoff."}, "structure": {"cell": {"a": 8.947, "b": 13.858, "c": 9.579, "beta": 90.03}, "sites": [["Be", "4e", 0.1557, 0.1444, 0.1256], ["Be", "4e", 0.3443, 0.6453, 0.3727], ["Al", "4e", 0.0582, 0.1493, 0.4591], ["Al", "4e", 0.123, 0.6407, 0.5449], ["Al", "4e", 0.1295, 0.5412, 0.2799], ["Al", "4e", 0.1303, 0.7482, 0.2941], ["Al", "4e", 0.1401, 0.5422, 0.8068], ["Al", "4e", 0.1451, 0.1558, 0.7902], ["Al", "4e", 0.3541, 0.6553, 0.0388], ["Al", "4e", 0.3653, 0.0399, 0.0301], ["Al", "4e", 0.3659, 0.0426, 0.558], ["Al", "4e", 0.3698, 0.2483, 0.0453], ["Al", "4e", 0.3765, 0.1404, 0.2948], ["Al", "4e", 0.4436, 0.6489, 0.7057], ["O", "4e", 0.0005, 0.059, 0.852], ["O", "4e", 0.005, 0.7432, 0.6309], ["O", "4e", 0.0072, 0.0494, 0.3627], ["O", "4e", 0.0088, 0.6556, 0.8684], ["O", "4e", 0.0198, 0.6464, 0.3762], ["O", "4e", 0.2417, 0.6489, 0.7109], ["O", "4e", 0.2455, 0.056, 0.7098], ["O", "4e", 0.2445, 0.15, 0.9706], ["O", "4e", 0.244, 0.2376, 0.2059], ["O", "4e", 0.2486, 0.5557, 0.4471], ["O", "4e", 0.2484, 0.0535, 0.1995], ["O", "4e", 0.254, 0.6509, 0.2183], ["O", "4e", 0.2555, 0.7382, 0.4546], ["O", "4e", 0.2586, 0.5521, 0.9608], ["O", "4e", 0.26, 0.1498, 0.461], ["O", "4e", 0.48, 0.1483, 0.1279], ["O", "4e", 0.4921, 0.1535, 0.6196], ["O", "4e", 0.4937, 0.5494, 0.6085], ["O", "4e", 0.4951, 0.243, 0.3828], ["O", "4e", 0.4977, 0.5591, 0.1049]], "relaxed_in": "PBEsol", "starting_structure": "a measured one from the Crystallography Open Database", "before_relaxation": {"space_group": "P2_1/c", "cell": {"a": 8.924, "b": 13.812, "c": 9.548, "beta": 90.03}, "sites": [["Be", "4e", 0.1557, 0.1441, 0.1254], ["Be", "4e", 0.3444, 0.645, 0.3722], ["Al", "4e", 0.0586, 0.1494, 0.4588], ["Al", "4e", 0.1229, 0.6407, 0.5451], ["Al", "4e", 0.1289, 0.5412, 0.2797], ["Al", "4e", 0.1301, 0.7484, 0.2944], ["Al", "4e", 0.1405, 0.542, 0.8074], ["Al", "4e", 0.1456, 0.1559, 0.7904], ["Al", "4e", 0.3535, 0.6554, 0.0389], ["Al", "4e", 0.3653, 0.0397, 0.0301], ["Al", "4e", 0.3657, 0.0426, 0.5586], ["Al", "4e", 0.3702, 0.2484, 0.0456], ["Al", "4e", 0.3768, 0.1405, 0.2951], ["Al", "4e", 0.4433, 0.6489, 0.7055], ["O", "4e", 0.0005, 0.059, 0.852], ["O", "4e", 0.0046, 0.7432, 0.6312], ["O", "4e", 0.008, 0.0497, 0.3624], ["O", "4e", 0.0087, 0.6556, 0.8692], ["O", "4e", 0.02, 0.6464, 0.3767], ["O", "4e", 0.2416, 0.6487, 0.7108], ["O", "4e", 0.245, 0.0557, 0.7097], ["O", "4e", 0.2454, 0.1501, 0.9704], ["O", "4e", 0.2447, 0.2379, 0.206], ["O", "4e", 0.2482, 0.5555, 0.4472], ["O", "4e", 0.2492, 0.0535, 0.1999], ["O", "4e", 0.2531, 0.651, 0.2179], ["O", "4e", 0.2548, 0.7387, 0.4546], ["O", "4e", 0.259, 0.552, 0.961], ["O", "4e", 0.2604, 0.1498, 0.461], ["O", "4e", 0.4797, 0.1485, 0.1285], ["O", "4e", 0.4919, 0.1533, 0.6204], ["O", "4e", 0.4936, 0.5497, 0.608], ["O", "4e", 0.4957, 0.2431, 0.3832], ["O", "4e", 0.4972, 0.5592, 0.1052]]}}, "values": {"volume_Å3_per_atom": 8.73, "density_g_per_cm3": 3.7, "formation_energy_eV_per_atom": -3.067, "band_gap_eV": 5.33, "least_direct_gap_eV": 5.33, "magnetic_order": "none"}, "measured": ["The calculation began from the structure of COD 1531069 (Alimpiev et al., Journal of Crystal Growth, 2002)."], "notes_on_the_results": {"notes": ["Relaxed BeAl₆O₁₀: space group P2_1/c, 136 atoms in the primitive cell, 8.73 Å³ per atom, 3.70 g/cm³", "Neighbours: Be1 and Be2 have 4 O at 1.57 to 1.70 Å [BeO₄ tetrahedron, angles 97 to 122°]. Al1 and Al12 have 4 O at 1.72 to 1.81 Å [AlO₄ tetrahedron, angles 106 to 117°]. Al2, Al3, Al4, Al8, Al10 and Al11 have 6 O at 1.83 to 2.05 Å [AlO₆ octahedron, uneven bonds, angles 79 to 104°]. Al5, Al6, Al7 and Al9 have 6 O at 1.82 to 2.05 Å [AlO₆ octahedron, uneven bonds, angles 77 to 105°]. O1, O2, O4, O17, O19 and O20 have 4 Al at 1.76 to 2.05 Å. O3 and O18 have 3 Al at 1.72 to 1.85 Å. O5, O8, O9, O10, O11, O12, O13 and O16 have 1 Be at 1.57 to 1.70 Å and 3 Al at 1.85 to 2.05 Å. O6 and O15 have 4 Al at 1.81 to 1.99 Å. O7 and O14 have 3 Al at 1.82 to 1.87 Å. The shortest Be–Al distance is 2.50 Å and Al–Al 2.71 Å.", "Formation energy: −3.067 eV per atom, from hcp Be (space group P6_3/mmc), fcc Al (space group Fm-3m) and O₂ molecules.", "Magnetism: no moments survive from a start with parallel spins.", "Band gap (PBEsol): 5.33 eV, direct, at Γ."]}, "run_times": {"this_calculation": ["The learned potential PET-MAD, first guess at the structure, which DFT may not use (136 atoms): 37 s on 4 vCPUs (AMD EPYC).", "VASP, PBEsol single point, 2 runs (136 atoms): 15 min (4 k-points, spin-polarised, light settings) and 27 min (24 k-points) on 32 vCPUs.", "The learned potential PET-OMat, finite-difference Hessian to precondition DFT's relaxation (136 atoms): 85 s on 4 vCPUs (AMD EPYC).", "VASP, PBEsol relaxation (136 atoms, 4 k-points, 3 steps): 21 min on 32 vCPUs (Intel Xeon).", "VASP, PBEsol single point with band energies (136 atoms, 8 k-points, bands at 70 k-points): 1.7 h on 32 vCPUs (Intel Xeon).", "Together these used 89 vCPU-hours."]}}